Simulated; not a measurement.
{"formula": "TlZnCrF6", "space_group": "P312", "property": "Bader charges", "method": {"name": "r²SCAN+U (U = 1 eV on Cr), with Bader's analysis of the density", "program": "our DFT code", "known_error": "In our tests on over 100 crystals, our DFT code's and VASP's mean charges of an element differed by 0.01 e in the median, and by about 0.3 e at most, in perchlorates, where our DFT code's match a calculation with all the electrons."}, "notes": ["A Bader charge is not an oxidation state: in a salt it's usually smaller, and in an alloy it also counts how the atoms share the space.", "Our own script averages the atoms' charges, and gives any maximum of the density on a bond between two like atoms of a non-metal or metalloid to those atoms.", "The values leave out spin–orbit coupling.", "The remaining notes are on the crystal's structure and ground state.", "In our tests on five chlorides and bromides, the gap in r²SCAN with a U was up to 1.5 eV too narrow. We have tested no fluoride, whose gap may be several eV too narrow.", "r²SCAN+U can choose the wrong magnetic order, or give one to a crystal that really has none."], "caution": "The crystal's structure or ground state is in some doubt; see the notes after the results.", "values": {"mean_charges_e": {"Tl": 0.93, "Zn": 1.51, "Cr": 2.05, "F": -0.75}, "mean_basin_volumes_Å3": {"Tl": 31.9, "Zn": 8.8, "Cr": 7.5, "F": 15.2}}, "structure": {"cell": {"a": 5.283, "c": 6.056}, "sites": [["Tl", "1a", 0, 0, 0], ["Zn", "1d", "1/3", "2/3", 0.5], ["Cr", "1f", "2/3", "1/3", 0.5], ["F", "6l", 0.3824, 0.0167, 0.3232]], "relaxed_in": "r²SCAN+U (U = 1 eV on Cr)", "starting_structure": "a calculated one from the Alexandria database"}, "ground_state": {"method": "r²SCAN+U", "program": "our DFT code", "energy_above_hull_meV_per_atom": 20, "magnetic_order": "ferromagnetic", "kind_of_order_is_decided_in_this_method": false}, "notes_on_the_results": {"notes": ["The basins leave out 5% of the cell, where the density is under 0.001 electrons per bohr³.", "The remaining notes are on the crystal's structure and ground state.", "The magnetic order is undecided, since the lowest states are too close to rank with confidence.", "The gap depends on the order: in r²SCAN+U and on the same k-points, another state, with opposed spins and no net moment, has a gap that is 0.27 eV wider."]}, "run_times": {"this_property": ["Our DFT code, r²SCAN+U single point with Bader charges (9 atoms, 288 k-points, spin-polarised): 79 s on 4 vCPUs (Intel Xeon)."]}}